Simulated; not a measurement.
{"formula": "Sn3GeTe4", "space_group": "R3m", "property": "Seebeck coefficient against doping and temperature", "of": {"carriers": "holes"}, "method": {"name": "Boltzmann equation at a constant relaxation time, on r²SCAN's bands with spin–orbit coupling and without rVV10", "program": "The DFT code and BoltzTraP2 26.3.1", "known_error": "In our tests on six undoped semimetals at 300 K, it had the wrong sign in four, and missed the measured coefficients by 9 to 177 μV/K. In later tests with the DFT code on ScAs and WSi₂, whose bands overlap by over 1 eV, it had the right signs, and missed their small coefficients by up to 7 μV/K. In our tests on 18 doped crystals with gaps under 1 eV in r²SCAN, it missed 76 measured coefficients by 24 μV/K in the median, and nine in ten by under 100."}, "notes": ["BoltzTraP2 interpolated the bands from 248 k-points that symmetry leaves distinct, and misses further points near the edges by about 10 meV.", "The undoped values hang on the gap, and the coefficient above all on the assumption that electrons and holes have the same relaxation time.", "Each mass is that of one parabolic band with as many holes and the same conductivity or Seebeck coefficient. Those are of the holes alone, and count the undoped crystal's own among them.", "The values without an axis are for grains of all orientations side by side.", "While one sign of carrier conducts, the coefficient depends on how the relaxation time changes with energy, and not on its length. The second set of values has scattering in proportion to the density of states, which in doped crystals missed measurements by more, nearly always falling short, and sometimes had the wrong sign.", "Doping only moves the Fermi level in the static crystal's bands, which is crude at 10²¹ per cm³. Phonon drag and polarons are left out, and whether the crystal can be so doped or so heated isn't calculated.", "The remaining notes are on the crystal's structure and ground state.", "The ground state's two gaps alone don't show whether spin–orbit coupling has inverted the bands.", "With spin–orbit coupling a gap in r²SCAN+rVV10 is usually too narrow, unless the bands are inverted, so it needn't be nearer the real one than the gap without."], "caution": "Some of these results are doubtful; see the notes after them.", "structure": {"cell": {"a": 8.819, "c": 11.111}, "sites": [["Sn", "9b", 0.1669, 0.8331, 0], ["Ge", "3a", 0, 0, 0.6442], ["Te", "3a", 0, 0, 0.1822], ["Te", "9b", 0.1613, 0.8387, 0.518]], "relaxed_in": "r²SCAN+rVV10", "starting_structure": "an ordered model of a disordered alloy, made by putting other elements into a structure from the Materials Project or the Crystallography Open Database and relaxing it with the learned potential PET-OMat"}, "values": {"net_doping_per_cm3": [1e+18, 1e+19, 1e+20, 1e+21], "seebeck_coefficient_microvolt_per_K": {"300 K": [222, 107, 101, 31], "600 K": [132, 222, 171, 63], "900 K": [114, 180, 219, 92]}, "seebeck_coefficient_with_scattering_by_density_of_states_microvolt_per_K": {"300 K": [160, 34, -29, 0], "600 K": [105, 85, -3, 14], "900 K": [82, 83, 34, 20]}, "seebeck_coefficient_by_axis_microvolt_per_K": {"a": {"300 K": [218, 118, 122, 31], "600 K": [129, 255, 195, 63], "900 K": [132, 204, 239, 91]}, "c": {"300 K": [224, 98, 68, 32], "600 K": [134, 186, 128, 65], "900 K": [86, 142, 179, 94]}}, "conductivity_over_relaxation_time_1e18_per_ohm_m_s": {"300 K": [0.26, 2.2, 14, 100], "600 K": [0.89, 2.0, 14, 98], "900 K": [2.9, 3.3, 13, 90]}, "conductivity_over_relaxation_time_by_axis_1e18_per_ohm_m_s": {"a": {"300 K": [0.17, 1.5, 13, 120], "600 K": [0.7, 1.5, 13, 110], "900 K": [2.6, 3.1, 13, 100]}, "c": {"300 K": [0.45, 3.7, 16, 75], "600 K": [1.3, 2.9, 14, 73], "900 K": [3.4, 3.9, 13, 70]}}, "undoped_seebeck_coefficient_microvolt_per_K": {"300 K": 67, "600 K": 95, "900 K": 105}, "undoped_seebeck_coefficient_with_scattering_by_density_of_states_microvolt_per_K": {"300 K": 88, "600 K": 100, "900 K": 81}, "undoped_seebeck_coefficient_by_axis_microvolt_per_K": {"a": {"300 K": 24, "600 K": 85, "900 K": 122}, "c": {"300 K": 105, "600 K": 106, "900 K": 79}}, "undoped_conductivity_over_relaxation_time_1e18_per_ohm_m_s": {"300 K": 0.1, "600 K": 0.84, "900 K": 2.8}, "undoped_conductivity_over_relaxation_time_by_axis_1e18_per_ohm_m_s": {"a": {"300 K": 0.074, "600 K": 0.66, "900 K": 2.6}, "c": {"300 K": 0.17, "600 K": 1.2, "900 K": 3.3}}, "undoped_carriers_of_each_sign_per_cm3": {"300 K": 2.6e+17, "600 K": 2.9e+18, "900 K": 1.3e+19}, "fermi_level_below_the_valence_band_top_eV": {"300 K": [0.0, 0.1, 0.26, 0.48], "600 K": [-0.02, 0.05, 0.22, 0.47], "900 K": [-0.02, 0.01, 0.16, 0.45]}, "conductivity_mass_in_electron_masses": {"300 K": [0.12, 0.13, 0.2, 0.27], "600 K": [0.15, 0.16, 0.21, 0.29], "900 K": [0.2, 0.2, 0.23, 0.31]}, "seebeck_mass_in_electron_masses": {"300 K": [0.15, 0.18, 0.79, 1.0], "600 K": [0.29, 0.34, 0.8, 1.1], "900 K": [0.61, 0.63, 0.86, 1.1]}, "highest_power_factor_over_relaxation_time_1e10_W_per_m_K2_s": {"300 K": 23, "600 K": 58, "900 K": 92}, "doping_at_that_power_factor_per_cm3": {"300 K": 3e+20, "600 K": 3e+20, "900 K": 4e+20}, "seebeck_coefficient_at_that_power_factor_microvolt_per_K": {"300 K": 80, "600 K": 119, "900 K": 142}, "with_a_coefficient_of_at_least_100_microvolt_per_K": {"highest_power_factor_over_relaxation_time_1e10_W_per_m_K2_s": {"300 K": 17}, "doping_at_that_power_factor_per_cm3": {"300 K": 1e+20}, "seebeck_coefficient_at_that_power_factor_microvolt_per_K": {"300 K": 100}}, "gap_of_these_bands_eV": 0.09}, "ground_state": {"method": "r²SCAN+rVV10", "program": "dft", "energy_above_hull_meV_per_atom": 19, "magnetic_order": "none"}, "notes_on_the_results": {"notes": ["The undoped crystal's own electrons and holes change the coefficient by 10 μV/K or more up to 10¹⁸ per cm³ at 300 K, up to 10¹⁹ at 600 K and up to 10¹⁹ at 900 K, and the second set's often at heavier doping and lower temperature too. Those values hang on the gap, and on giving electrons and holes the same relaxation time. r²SCAN usually makes a gap too narrow. HSE06 gives these bands a gap of 0.17 eV.", "The bands have a gap of 0.09 eV, against a gap of 0.26 eV without spin–orbit coupling. A narrow gap or an overlap can change much with the method, and these results with it.", "Within 0.3 eV of their top, the valence bands have maxima at the zone-boundary point k = (0, 0, 1.5) (one valley), at the zone-boundary point k = (0, 0, 1.5) (one valley, 0.06 eV lower) and at a point near k = (0, 0.32, 0.83) (6 valleys, with one spin, 0.24 eV lower). Here k is in the reciprocal axes of the conventional cell. Valleys with a barrier of under 15 meV between them count as one. Where the coupling parts the spins, a valley that is named for a point may lie beside it.", "The highest power factor is sought among the dopings of 10¹⁷ to 10²¹ per cm³ that give the coefficient the carriers' own sign, and leave the Fermi level within 0.5 eV of the gap. At 300 K its coefficient is under 100 μV/K in size, so the carriers' own conduction of heat would leave a poor thermoelectric.", "The remaining notes are on the crystal's structure and ground state.", "In r²SCAN+rVV10, a gap as narrow as this crystal's is often half the real one, or less."]}, "run_times": {"this_property": ["r²SCAN single point, 2 runs (8 atoms): 5 s (50 k-points) and 26 s (175 k-points) on 4 vCPUs.", "r²SCAN single point with band energies, 2 runs (8 atoms, 108 k-points): 7 s (bands at 3 k-points) and 17 s (bands at 70 k-points) on 4 vCPUs (Intel Xeon).", "r²SCAN single point with band energies (8 atoms, 108 k-points, bands at 40 k-points): 6 s on 16 vCPUs (AMD EPYC).", "r²SCAN+SOC single point with band energies, 4 runs (8 atoms, 108 k-points): from 22 s (bands at 26 k-points) to 46 s (bands at 93 k-points) on 16 vCPUs (AMD EPYC), summing to 2.4 min.", "BoltzTraP2, band interpolation and Boltzmann transport (8 atoms, 24 bands, 248 irreducible k-points): 19 s on 4 vCPUs (AMD EPYC).", "BoltzTraP2, band interpolation and search for valleys (8 atoms, 24 bands, 248 irreducible k-points): 15 s on 4 vCPUs (AMD EPYC).", "Together these used 46 vCPU-minutes."]}}